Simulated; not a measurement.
{"material": "amorphous W₃₀Ni₂₅P₂₅Ta₂₀", "nominal_atomic_percent": {"Ni": 25.0, "P": 25.0, "Ta": 20.0, "W": 30.0}, "how_its_cells_were_made": "The learned potential PET-MAD-S 1.6 cooled 6 melts of about 99 atoms (starting temperature 2600 to 2900 K) at 29 to 32 K/ps, with its pressure corrected to DFT's, to 45% of their starting temperature, and then to 300 K in a few ps. VASP, in r²SCAN at one k-point, without spin, then relaxed each glass's atoms and volume at 0 K. So fast a quench leaves more disorder than a real glass has, and the composition may really crystallise or unmix.", "cell": "Number 3 of 6. One cell's values scatter about the glass's.", "atoms_in_the_cell": {"Ni": 24, "P": 24, "Ta": 20, "W": 29}, "structure": {"method": "A learned potential's quench, relaxed in r²SCAN by VASP.", "cubic_cell_side_angstrom": 11.147, "positions_angstrom": {"Ni": [[9.45, 2.25, 9.76], [3.51, 1.42, 5.17], [0.57, 7.06, 1.67], [0.79, 8.35, 3.84], [0.73, 10.85, 9.94], [5.56, 11.15, 4.98], [0.07, 8.4, 10.59], [6.17, 4.36, 10.54], [3.06, 5.71, 4.95], [4.53, 3.83, 5.79], [6.61, 7.65, 3.06], [2.13, 11.12, 7.98], [6.68, 0.48, 2.7], [3.39, 2.77, 10.3], [7.11, 1.15, 9.32], [5.75, 8.67, 5.34], [1.11, 5.89, 3.7], [9.48, 6.49, 0.44], [0.01, 1.34, 0.63], [2.13, 5.25, 0.14], [8.27, 1.23, 6.99], [9.93, 3.8, 0.62], [6.86, 6.69, 10.24], [0.85, 3.88, 2.21]], "P": [[10.49, 6.57, 4.81], [7.39, 1.36, 4.75], [8.02, 1.52, 0.35], [4.79, 10.8, 0.22], [7.84, 5.81, 7.22], [2.12, 7.48, 0.32], [10.39, 2.33, 2.51], [1.3, 3.11, 0.23], [7.91, 2.97, 8.22], [4.26, 4.5, 3.67], [7.97, 4.84, 0.63], [10.43, 5.44, 2.26], [2.59, 4.49, 9.01], [8.57, 10.25, 6.71], [9.4, 8.87, 0.66], [10.31, 6.82, 9.46], [4.28, 4.56, 0.37], [5.77, 7.35, 0.99], [7.48, 10.1, 9.59], [5.52, 9.71, 3.26], [3.98, 11.12, 6.68], [10.61, 10.21, 3.92], [5.38, 2.62, 9.35], [2.34, 9.88, 3.13]], "Ta": [[7.91, 9.92, 4.31], [1.0, 2.03, 9.13], [1.65, 10.29, 5.56], [7.88, 3.77, 5.61], [5.47, 8.87, 9.86], [7.98, 2.79, 2.55], [9.56, 10.9, 10.4], [2.7, 9.42, 10.09], [3.5, 6.35, 2.26], [9.51, 8.07, 2.91], [0.58, 9.83, 1.42], [10.61, 3.85, 4.54], [3.58, 8.78, 7.46], [7.02, 9.63, 1.08], [9.3, 0.11, 2.08], [5.82, 1.92, 6.82], [2.5, 0.75, 0.45], [5.77, 6.01, 5.0], [8.56, 8.25, 8.27], [4.22, 6.45, 9.9]], "W": [[10.6, 0.28, 7.57], [0.09, 4.52, 9.6], [1.59, 7.3, 6.16], [3.78, 5.89, 7.24], [5.55, 1.88, 0.65], [1.05, 1.78, 6.17], [1.23, 0.99, 3.34], [3.26, 2.52, 7.64], [1.44, 4.48, 6.86], [5.5, 2.51, 3.77], [10.28, 6.04, 7.14], [1.61, 6.81, 8.95], [6.02, 4.9, 2.05], [6.27, 10.21, 7.43], [8.06, 7.35, 5.41], [6.0, 4.55, 7.95], [4.42, 0.4, 9.13], [9.81, 1.32, 4.89], [3.88, 8.98, 1.49], [8.31, 5.57, 3.4], [3.34, 3.04, 1.9], [8.64, 4.97, 9.43], [0.52, 9.01, 8.14], [10.26, 8.82, 5.87], [10.15, 3.2, 7.34], [5.99, 7.36, 7.59], [3.52, 8.14, 4.4], [4.01, 0.62, 2.74], [2.22, 3.4, 4.44]]}}, "density": {"method": "The volume that VASP's r²SCAN gave after the learned potential's quench.", "known_error": "Against 31 measured amorphous metals it was 3% high on average, and its root-mean-square error in a change was 9%.", "g_per_cm3": 13.3}, "resistivity": {"method": "Calculated by the Kubo–Greenwood formula, in r²SCAN without spin, by our plane-wave PAW DFT code, at 500 eV on a shifted 3×3×3 mesh. The formula's delta function is broadened to a half-width of 0.1 eV at 1/e of its height. The conductivity is averaged over the axes. The structure is VASP's relaxed one, with no thermal motion, so the temperature enters only by the Fermi function. Spin–orbit coupling, localisation beyond the cell, and a real sample's impurities, voids and surfaces are left out.", "known_error": "It narrowly missed our bar on 93 measured amorphous metals with under 40% of Mn, Fe and Co. It was about 10% low on average, and the root-mean-square error of the logarithm was 26% (32% among films), against 53% for one constant. By a split made afterwards, the 71 that are based on transition metals give 21% against 28%, with 83% of clearly different pairs in the right order, where our bar is 85%. All ten that measure over 300 µΩ cm came out at 0.4 to 0.7 of that. Only one of the 93 held nitrogen, and none was a boride or phosphide of an early transition metal.", "at_300_k_microohm_cm": 186.0, "at_other_broadenings_microohm_cm": {"0.05 eV": 194.0, "0.2 eV": 187.0, "0.4 eV": 181.0}, "notes_on_the_results": {"cautions": ["Among the checked alloys that were calculated at 100 to 200 µΩ cm, one constant did as well as this method (22%), so a small difference from another such alloy may not be real."]}}, "density_of_states": {"method": "Our sums over the same levels, in r²SCAN without spin, by our plane-wave PAW DFT code, each broadened by exp(−x²/s²) with s = 0.15 eV, and counting both spins.", "known_error": "It wasn't checked against measurements. A measured Sommerfeld coefficient is larger than the bare one, by the electrons' coupling to vibrations and spins.", "at_the_fermi_level_per_ev_and_atom": 0.52}, "run_times": ["r²SCAN ground state and Kubo–Greenwood sums in our DFT code (97 atoms): 207 s on 16 vCPUs (AMD EPYC)."]}